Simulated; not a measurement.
{"formula": "Cu2InBSe4", "space_group": "I-4", "property": "point defect", "of": {"defect": "In on Cu's site", "site": ["Cu", "2c", 0, 0.5, 0.25]}, "method": {"name": "HSE06 supercell at one k-point, with the atoms held where r²SCAN left them after a search in PBEsol, and corrected for its size", "program": "VASP 6.6.1, with our DFT code for the band gap and the permittivities, our DFT code for the step to the valence-band top, and pydefect 0.10.1 for the correction", "known_error": "This sort of defect wasn't checked systematically, but donors' levels deeper than 0.1 eV were 0.3 eV from measured ones on average, and anion vacancies' 0.5 eV. Any check of this hybrid's levels against measurement, here or in the notes, used r²SCAN's step from the supercell's highest filled level to the valence-band top. None was repeated with the hybrid's own step, which is used here. That step is calculated in our DFT code, and is taken to be the same in VASP."}, "notes": ["Only the nearest neighbours are listed, so longer bonds may be left out.", "The remaining notes are on the crystal's structure and ground state.", "r²SCAN puts Cu's and Ag's filled d levels too high, so such a compound's gap is typically 0.6 to 1.1 eV too narrow, and can close."], "caution": "Some of these results are doubtful; see the notes after them.", "values": {"host_band_gap_eV": 1.72, "stable_charges": [2, 1, 0], "transition_levels": [{"charges": "+2/+1", "above_valence_band_eV": 1.0, "below_conduction_band_eV": 0.72}, {"charges": "+1/0", "above_valence_band_eV": 1.0, "below_conduction_band_eV": 0.71}]}, "structure": {"cell": {"a": 5.515, "c": 10.827}, "sites": [["Cu", "2a", 0, 0, 0], ["Cu", "2c", 0, 0.5, 0.25], ["In", "2b", 0, 0, 0.5], ["B", "2d", 0, 0.5, 0.75], ["Se", "8g", 0.2059, 0.2615, 0.8579]], "relaxed_in": "r²SCAN", "starting_structure": "a calculated one from the Open Quantum Materials Database"}, "ground_state": {"method": "r²SCAN", "program": "our DFT code", "energy_above_hull_meV_per_atom": 51, "magnetic_order": "none"}, "notes_on_the_results": {"notes": ["Charges from +2 to −2 were calculated, in a supercell of 48 atoms whose images lie 10.3 Å apart. There, at one mean-value k-point, away from Γ, VASP relaxed 20 defect structures with PBEsol, and then, with r²SCAN, the best at each charge that the defect held. A relaxation stops, often at its first step in the second functional, once it is predicted to gain under 4 meV more in the first or 8 meV in the second, and that gain is counted. One that runs out of steps may have up to 50 meV left. The size correction (after Kumagai and Oba) uses a static permittivity of 11.8. Of two sites it is on the one that is lowest at a charge of +2, by 0.23 eV in PBEsol. Its other charges were started only there, and on another site its levels may differ.", "VASP then ran HSE06 on five of the defect's structures and on the perfect cell, with the atoms held. Those are the states that were stable in r²SCAN or might become so, and the hybrid hasn't tested any other charge. The valence-band top is the perfect cell's highest level, moved by HSE06's own step from its k-point to the true top, and the gap of 1.7 eV is HSE06's by our DFT code. The step from the perfect cell's highest filled level to the valence-band top is 0.19 eV, by two HSE06 runs in our DFT code on r²SCAN's structures: the perfect supercell at its one k-point, and the crystal's own cell on a k-mesh. Having only one k-point shifts that level, usually downwards through the exact exchange, and counting the step from it cancels that error.", "As the Fermi level rises through the gap, the defect's charge goes from +2 to +1, then 0. (+2/+1) lies 1.00 eV above the valence-band top and 0.72 eV below the conduction-band bottom. (+1/0) lies 1.00 eV above the valence-band top and 0.71 eV below the conduction-band bottom. No negative state was found to be stable in the gap (though the crossing (0/−2) lies only 0.08 eV inside the conduction band).", "Counting from the valence-band top, the study from r²SCAN's energies, in the same gap, has (+2/+1) at 1.00 eV; (+1/0) at 1.02 eV.", "At a charge of +2, it has 4 Se at 2.65 Å, where Cu had 4 Se at 2.46 Å. At a charge of +1, with one unpaired electron and 37% of the atoms' spin on one In, it has 4 Se at 2.75 Å, where Cu had 4 Se at 2.46 Å. At a charge of 0, it has 4 Se at 2.71 to 3.06 Å, 1 In at 3.02 Å and 1 Cu at 3.24 Å, where Cu had 4 Se at 2.46 Å, and lies 0.7 Å off the site, and one Se atom has moved 0.8 Å away from the defect's site.", "The charge +1 is stable by only 0.01 eV, which is within this method's error, so it may not be stable at all."]}, "run_times": {"this_property": ["Our DFT code, r²SCAN single point (8 atoms, 4×4×4 k-mesh): 8 s on 4 vCPUs (AMD EPYC).", "Our DFT code, HSE06 single point with band energies (8 atoms, 5×5×5 k-mesh, bands at 2 k-points): 72 s on 16 vCPUs (AMD EPYC).", "Our DFT code, r²SCAN single point with band energies (8 atoms, 128 k-points, bands at 4 k-points): 11 s on 4 vCPUs (AMD EPYC).", "Our DFT code, r²SCAN DFPT Γ-point phonons, permittivity and Born charges with their ground state (8 atoms, 128 k-points, 432-point k-mesh for the density and further k-points of its own for the field's response): 2.2 min on 16 vCPUs (AMD EPYC).", "pydefect, finite-size charge corrections, 24 runs: 2 to 5 s each on 4 vCPUs, summing to 62 s.", "Our DFT code, HSE06 single point of the perfect supercell for the step to the valence-band top (48 atoms, 1 k-point): 36 s on 16 vCPUs (Intel Xeon).", "Our DFT code, HSE06 single point with band edges for the step to the valence-band top (8 atoms, 125 k-points): 37 s on 16 vCPUs (Intel Xeon).", "Its runs, timed or not, include those on the perfect crystal, and the semilocal search for the defect's structures."]}}